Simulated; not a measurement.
{"formula": "LiAg2PS4", "space_group": "I-42m", "property": "band gap", "method": {"name": "HSE06, without phonons or spin–orbit coupling, but for the values that name the coupling", "program": "dft", "known_error": "In our tests on 80 compounds of Cu or Ag, HSE06 missed the measured gap by 0.35 eV on average, and was usually too narrow."}, "notes": ["Coordinates of k are in the reciprocal axes of the conventional cell."], "structure": {"cell": {"a": 5.605, "c": 10.832}, "sites": [["Li", "2a", 0, 0, 0], ["Ag", "4d", 0, 0.5, 0.25], ["P", "2b", 0, 0, 0.5], ["S", "8i", 0.2147, 0.2147, 0.393]], "relaxed_in": "r²SCAN", "starting_structure": "a calculated one from the Open Quantum Materials Database"}, "values": {"band_gap_eV": 2.77, "gap_type": "indirect", "valence_top_at": "zone-boundary point k = (0.5, 0.5, 0)", "conduction_bottom_at": "Γ", "least_direct_gap_eV": 2.92, "least_direct_gap_at": "zone-boundary point k = (0.5, 0.5, 0.5)", "band_gap_with_spin_orbit_eV": 2.77}, "ground_state": {"method": "r²SCAN", "program": "dft", "energy_above_hull_meV_per_atom": 22, "band_gap_eV": 2.01, "magnetic_order": "none"}, "notes_on_the_results": {"notes": ["Spin–orbit coupling doesn't change the gap in r²SCAN on this structure, and so is taken not to change HSE06's."]}, "run_times": {"this_property": ["HSE06 single point with band energies (8 atoms, 75 k-points, bands at 4 k-points): 17 s on 16 vCPUs (Intel Xeon).", "r²SCAN+SOC single point with band energies (8 atoms, 75 k-points, with a search for the band edges over many further k-points): 13 s on 16 vCPUs (Intel Xeon).", "Together these used 8.0 vCPU-minutes.", "Of these, the runs added for a study of the band edges with spin–orbit coupling (methods run: r²SCAN+SOC) used 3.5 vCPU-minutes.", "A calculation may also rest on runs that weren't added for it."]}}